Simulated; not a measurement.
{"formula": "Ag5IO6", "space_group": "R-3c", "property": "relaxed structure and ground state", "method": {"name": "RPBE", "program": "dft", "in_general": "The crystal is relaxed with density functional theory in a plane-wave PAW code, using RPBE, a GGA functional, with spin. DFT starts from a learned potential's guess (PET-MAD or PET-OMat) where that lies near the starting structure, and from the starting structure too where the guess goes far. A few collinear magnetic orders are tried wherever a moment survives, and the relaxation keeps the starting symmetry unless such an order lowers it. All this is at 0 K, for perfectly ordered crystals, without zero-point energy, spin–orbit coupling, a Hubbard U or long-range dispersion forces."}, "structure": {"cell": {"a": 6.153, "c": 33.263}, "sites": [["Ag", "12c", 0, 0, 0.1509], ["Ag", "18e", 0.3005, 0, 0.25], ["I", "6b", 0, 0, 0], ["O", "36f", 0.0652, 0.2873, 0.4667]], "relaxed_in": "RPBE", "starting_structure": "a measured one from the Crystallography Open Database", "before_relaxation": {"space_group": "R-3c", "cell": {"a": 5.937, "c": 32.147}, "sites": [["Ag", "12c", 0, 0, 0.1555], ["Ag", "18e", 0.3046, 0, 0.25], ["I", "6b", 0, 0, 0], ["O", "36f", 0.033, 0.2779, 0.4659]]}}, "values": {"volume_Å3_per_atom": 15.15, "density_g_per_cm3": 6.96, "formation_energy_eV_per_atom": -0.035, "band_gap_eV": 0.15, "least_direct_gap_eV": 0.17, "magnetic_order": "none"}, "measured": ["Measured at an unlisted temperature: a = 5.937 Å and c = 32.147 Å (Kovalevskiy and Jansen, Zeitschrift für anorganische und allgemeine Chemie, 2006; COD 1509923). The relaxed volume is 11.1% larger. In the measured cell, the relaxed fractional coordinates put every atom within 0.18 Å of its measured place."], "notes_on_the_results": {"notes": ["Relaxed Ag₅IO₆: space group R-3c, 24 atoms in the primitive cell, 15.15 Å³ per atom, 6.96 g/cm³", "Neighbours: Ag1 has 6 O (3 at 2.64 and 3 at 2.67 Å) and 3 Ag at 3.12 Å. Ag2 has 6 O (2 at 2.22, 2 at 2.91 and 2 at 2.95 Å, the nearest two 162° apart) and 4 Ag (2 at 3.12 and 2 at 3.20 Å). I has 6 O at 1.95 Å [IO₆ octahedron]. O has 1 I at 1.95 Å and 5 Ag (1 at 2.22 and 4 at 2.64 to 2.95 Å).", "DFT ends in this structure both from the starting structure and from a learned potential's guess.", "Formation energy: −0.035 eV per atom, from fcc Ag (space group Fm-3m), solid I₂ (space group Cmce) and O₂ molecules.", "Magnetism: no moments. No lower state came from starting with parallel or opposed spins.", "Band gap (RPBE): 0.15 eV, indirect, from a point near k = (0.12, 0, 0.33) to Γ. At their nearest, the two edges' k-points lie 0.15 Å⁻¹ apart. The least direct gap is 0.17 eV, at Γ. Here k is in the reciprocal axes of the conventional cell."]}, "run_times": {"this_calculation": ["RPBE single point, 8 runs (24 atoms): from 5 s (32 k-points, light settings) to 49 s (32 k-points, spin-polarised) on 4 vCPUs, summing to 2.9 min.", "RPBE relaxation (24 atoms, 196 k-points, 8 steps): 18 s on 16 vCPUs (AMD EPYC).", "RPBE relaxation (24 atoms, 49 k-points, 6 steps): 12 s on 4 vCPUs (AMD EPYC).", "RPBE single point with band energies (24 atoms, 64 k-points, bands at 49 k-points): 7 s on 16 vCPUs (AMD EPYC).", "RPBE single point with band energies (24 atoms, 64 k-points, bands at 15 k-points): 12 s on 4 vCPUs (AMD EPYC).", "Together these used 20 vCPU-minutes."]}}